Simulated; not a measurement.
{"formula": "CH2N4", "space_group": "P1", "property": "electric field gradients and quadrupole couplings", "method": {"name": "r²SCAN+rVV10", "program": "dft", "known_error": "In our tests on 74 crystals, 83 quadrupole couplings of various elements lay typically 10% from the measured ones, and within 25% four times in five, though small ones can be far off."}, "notes": ["The gradients are for atoms at rest. Vzz is the tensor's principal value of largest size. A coupling is the size of eQVzz/h, for the isotope's tabulated quadrupole moment Q (Stone, IAEA, INDC(NDS)-0833, 2021). A site's number counts its element's sites in the structure's order.", "Our tests had no ²H, and no ¹⁴N in a molecule. Where water or a CH₃, NH₃ or NH₄ group turns, a measured coupling is an average, and can be far smaller.", "The remaining notes are on the crystal's structure and ground state.", "In a crystal of molecules, the gap in r²SCAN+rVV10 was typically 35 to 45% narrower than by G₀W₀ in our tests."], "structure": {"cell": {"a": 3.505, "b": 4.674, "c": 4.889, "alpha": 107.9, "beta": 107.6, "gamma": 98.49}, "sites": [["C", "1a", 0, 0, 0], ["H", "1a", 0.1217, 0.1305, 0.4937], ["H", "1a", 0.7945, 0.7685, 0.8949], ["N", "1a", 0.1347, 0.1655, 0.8563], ["N", "1a", 0.1579, 0.1718, 0.3014], ["N", "1a", 0.3786, 0.4423, 0.0782], ["N", "1a", 0.3929, 0.4483, 0.3467]], "relaxed_in": "r²SCAN+rVV10", "starting_structure": "a measured one from the Crystallography Open Database"}, "values": {"sites": {"C": {"Vzz_1e21_V_per_m2": -2.89, "asymmetry": 0.58}, "H1": {"Vzz_1e21_V_per_m2": 1.98, "asymmetry": 0.2, "isotope": "2H", "quadrupole_coupling_size_MHz": 0.137, "highest_NQR_line_MHz": 0.109}, "H2": {"Vzz_1e21_V_per_m2": 2.82, "asymmetry": 0.03, "isotope": "2H", "quadrupole_coupling_size_MHz": 0.195, "highest_NQR_line_MHz": 0.148}, "N1": {"Vzz_1e21_V_per_m2": -7.89, "asymmetry": 0.55, "Vzz_axis": "at 41° to its shortest bond (to C)", "isotope": "14N", "quadrupole_coupling_size_MHz": 3.9, "highest_NQR_line_MHz": 3.46}, "N2": {"Vzz_1e21_V_per_m2": 4.96, "asymmetry": 0.35, "Vzz_axis": "at 79° to the line to its nearest atom, an H", "isotope": "14N", "quadrupole_coupling_size_MHz": 2.45, "highest_NQR_line_MHz": 2.06}, "N3": {"Vzz_1e21_V_per_m2": -9.38, "asymmetry": 0.42, "Vzz_axis": "at 53° to its shortest bond (to N)", "isotope": "14N", "quadrupole_coupling_size_MHz": 4.64, "highest_NQR_line_MHz": 3.97}, "N4": {"Vzz_1e21_V_per_m2": -9.1, "asymmetry": 0.58, "Vzz_axis": "at 46° to its shortest bond (to N)", "isotope": "14N", "quadrupole_coupling_size_MHz": 4.5, "highest_NQR_line_MHz": 4.03}}}, "ground_state": {"method": "r²SCAN+rVV10", "program": "dft", "energy_above_hull_meV_per_atom": 330, "magnetic_order": "none"}, "notes_on_the_results": {"notes": ["By Löwdin's projections, N1's p orbital along the axis of Vzz holds 1.51 electrons, and the two across it 1.14 each on average; N3's p orbital along the axis of Vzz holds 1.49 electrons, and the two across it 1.05 each on average; N4's p orbital along the axis of Vzz holds 1.48 electrons, and the two across it 1.06 each on average. These counts move charge from anions to cations, so they compare only between sites with like neighbours, and to about 0.03 electron. In our tests such counts followed large changes of a gradient, but not always those of about 10%.", "The remaining notes are on the crystal's structure and ground state.", "Its volume ends 8% smaller than in the measured structure from which it began. The calculation leaves out thermal and zero-point expansion."]}, "run_times": {"this_property": ["r²SCAN+rVV10 single point with electric field gradients (7 atoms, 616 k-points): 6 s on 16 vCPUs (Intel Xeon).", "r²SCAN+rVV10 single point (7 atoms, 616 k-points): 8 s on 16 vCPUs (Intel Xeon).", "Together these used 3.7 vCPU-minutes."]}}